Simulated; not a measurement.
{"formula": "Ga(SO4)F", "space_group": "P-1", "property": "surface energy and band edges", "of": {"face": "(0 1 1)", "termination": "O, with S at 1.36 Å beneath it as cut"}, "method": {"name": "r²SCAN on a slab, with HSE06 for the band edges that are marked so", "program": "dft", "known_error": "In our tests on ten faces, ionisation energies were on average 0.4 eV off in HSE06 and 0.8 in r²SCAN, and up to 1.1 and 1.7 too low (MgO), and seven faces' affinities 0.3 and 0.4 eV off on average, and up to 0.9 and 1.2; the surface energy is untested."}, "notes": ["The band edges are the crystal's own, and leave out the face's states in the gap.", "The cut isn't flat, but goes round some atoms.", "The cut breaks 5.8 Ga–O (1.96 Å) bonds per nm², for the two new faces together.", "The slab is bare and stoichiometric. A learned potential (PET-OMat) chose its cut and starting positions, from which r²SCAN relaxed it, with its middle held. A reconstruction may have been missed.", "The remaining notes are on the crystal's structure and ground state.", "The gap in r²SCAN is typically 20 to 30% too narrow, by our tests."], "structure": {"cell": {"a": 5.101, "b": 5.053, "c": 7.24, "alpha": 67.61, "beta": 68.44, "gamma": 83.83}, "sites": [["Ga", "1a", 0, 0, 0], ["Ga", "1g", 0, 0.5, 0.5], ["S", "2i", 0.3595, 0.0698, 0.2616], ["O", "2i", 0.2403, 0.2016, 0.4229], ["O", "2i", 0.2159, 0.1703, 0.1045], ["O", "2i", 0.3392, 0.8433, 0.8468], ["O", "2i", 0.3325, 0.7541, 0.369], ["F", "2i", 0.0627, 0.351, 0.7628]], "relaxed_in": "r²SCAN", "starting_structure": "a calculated one from the Open Quantum Materials Database", "slab": {"atoms": 70, "thickness_A": 23.3, "surface_cell": {"a": 5.1, "b": 7.08, "gamma": 107.4}}}, "values": {"surface_energy_J_per_m2": 0.51, "ionisation_energy_eV": 10.4, "electron_affinity_eV": 5.13, "ionisation_energy_hse06_eV": 11.35, "electron_affinity_hse06_eV": 4.78, "gap_at_face_eV": 4.19, "filled_surface_states_above_valence_top_eV": 1.09, "tensile_surface_stress_averaged_over_directions_N_per_m": 1.1, "outer_atoms_move_out_from_slab_middle_A": {"O": 0.11}}, "ground_state": {"method": "r²SCAN", "program": "dft", "energy_above_hull_meV_per_atom": 0, "magnetic_order": "none"}, "run_times": {"this_property": ["The learned potential PET-OMat, first guess at the structure, which DFT may not use (14 atoms): 12 s on 4 vCPUs (AMD EPYC).", "The learned potential PET-OMat, screening and relaxations of candidate slabs, 3 runs (at most 128 atoms): from 2.5 min (1 face) to 14 min (15 faces) on 16 vCPUs (AMD EPYC), summing to 20 min.", "r²SCAN relaxation in a fixed cell, 6 runs (cell with vacuum): from 22 s (42 atoms, 12 k-points, 8 steps) to 85 s (84 atoms, 9 k-points, 7 steps) on 16 vCPUs, summing to 4.0 min.", "r²SCAN single point, 8 runs: from 7 s (28 atoms, 36 k-points) to 35 s (70 atoms, 12 k-points, cell with vacuum) on 16 vCPUs, summing to 2.3 min.", "r²SCAN single point, 4 runs: from 14 s (14 atoms, 72 k-points) to 41 s (42 atoms, 6 k-points, cell with vacuum) on 4 vCPUs (Intel Xeon), summing to 1.8 min.", "r²SCAN single point with band energies, 3 runs (cell with vacuum): from 31 s (70 atoms, 12 k-points, bands at 29 k-points) to 62 s (84 atoms, 9 k-points, bands at 20 k-points) on 16 vCPUs, summing to 2.2 min.", "r²SCAN single point with band energies, 2 runs (14 atoms, bands at 1 k-point): 10 s (48 k-points) and 11 s (45 k-points) on 4 vCPUs (Intel Xeon).", "HSE06 single point with band energies (14 atoms, 45 k-points, bands at 3 k-points): 12 s on 16 vCPUs (AMD EPYC).", "HSE06 single point, 3 runs (cell with vacuum): from 27 s to 39 s (both of those: 42 atoms, 6 k-points) on 16 vCPUs, summing to 95 s.", "Together these used 8.1 vCPU-hours.", "These runs were for 3 cuts of its faces together."]}}